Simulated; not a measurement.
{"molecule": "SiCl", "what": "The cross section and rate for the ionisation of chlorosilylidyne radical by electrons, with its polarisability, in the gas", "formula": "ClSi", "about": "Each species is calculated as one molecule in vacuum, in its lowest form found. Molecules are chosen to fill series, and some have never been made.", "series": ["The ions of MCl, in the gas", "The ions of SiX, in the gas", "The ions of SiHₙCl, in the gas", "The ions of SiMeₙCl, in the gas", "The ions of SiEtₙCl, in the gas", "The ions of SiFₙCl, in the gas", "The ions of SiClₙ, in the gas", "The ions of SiClBrₙ, in the gas", "The ions of SiClIₙ, in the gas", "The ions of SiCl(NH2)ₙ, in the gas", "The ions of SiCl(NMe2)ₙ, in the gas", "The ions of SiCl(OH)ₙ, in the gas", "The ions of SiCl(OMe)ₙ, in the gas"], "method": {"structure": "The lowest form found of the neutral, a doublet, from starts that the learned potential OrbMol-v2 proposed. It was relaxed in ωB97X-D3(BJ), in PySCF.", "cross_section": "The binary-encounter-Bethe (BEB) model of Kim and Rudd (Phys. Rev. A 50, 3954), a formula with no fitted constant, on the binding and kinetic energies of Hartree–Fock orbitals from PySCF 2.15.1. Those are in def2-TZVP. The level with the largest share (96%) of the orbital that ωB97X-D3(BJ)'s ion lacks is moved to ωB97M-V's vertical ionisation energy, as is any that lies above that, and the others keep Hartree–Fock's energies, which are often too deep. The rates depend strongly on those levels, so they're rougher than the peak. It's the total over all the ions that a collision gives, but leaves out excitation followed by autoionisation. Orbitals of like energies are listed together. Atoms beyond Ne have that basis uncontracted, and SBKJC core potentials, after Huo and Kim (Chem. Phys. Lett. 319, 576). Ionisation from those cores is left out.", "on_G₀W₀'s_levels": "The same sum, on ωB97X-D3(BJ)'s orbitals in that basis, with their binding energies from PySCF's G₀W₀ (density-fitted, by analytic continuation), and with no level moved. Each estimates a band of the photoelectron spectrum, without spin–orbit coupling, though beyond about 20 eV a real band often breaks up into satellites. Levels that DFT puts deeper than 40 eV only keep DFT's energies, and are marked so. A level's make-up is Löwdin's, in the free atoms' orbitals. Each spin has levels of its own, which only roughly stand for the ion's multiplets.", "dipole_and_polarisability": "ωB97M-V without its VV10 term, in PySCF, with all electrons in x2c-TZVPPall and diffuse functions. The polarisability is the electronic part alone, from the dipole in small static fields."}, "checks_against_measurements": ["On 13 measured peak cross sections of main-group molecules (etchants, CO2 and halides of Si, Ga, Ge and Sn), BEB on Hartree–Fock's levels is off by a mean of 1.54 Å² (20.6%), and it misses the limits that were set beforehand (20% in values, 50% in their differences, and 85% of those with the right sign). Its mean signed error is -9.8%, and its largest is 3.71 Å². Its differences between related molecules are 38% off, and 10 of the 11 that are clearly not zero have the right sign. On those 13, BEB on G₀W₀'s levels is off by 22.7%, and misses the limits too. On 7 more (alcohols, oxides of nitrogen and C2H2), which are too few to judge, the two are off by 12.5% and 20.6%, or 16.1% and 19.5% with a rough value for SiMe4.", "The rates, and the cross sections away from the peak, aren't checked.", "On 240 measured photoelectron bands up to 20 eV, of 50 small closed-shell molecules with no metal (matched in order), G₀W₀ is off by a mean of 0.24 eV (1.6%) and at most 1.0 eV, which passes the limit of 3% that was set beforehand. On 58 measured first bands of closed shells, many with heavy atoms, G₀W₀ is off by a mean of 0.15 eV (1.3%) and at most 0.5 eV, which passes the limit of 3% that was set beforehand. Radicals' aren't checked.", "On 16 measured polarisabilities (of hydrides, halides, three metallocenes and OsO4), ωB97M-V is off by a mean of 0.31 Å³ (3.6%), which passes the limit of 6% that was set beforehand, as do its trends. It had no case like this one, so this counts as unchecked."], "vertical_ionisation_energy_eV": {"ωB97M-V": 7.24, "PBE0-D3(BJ)": 7.56, "r²SCAN-D4": 7.58, "B2GP-PLYP-D3(BJ)": 7.39, "CCSD(T)": 7.43}, "Hartree–Fock_orbitals_[binding_eV,kinetic_eV,electrons]": [[7.9, 14.0, 1, "moved to the ionisation energy"], [11.1, 14.0, 1], [12.2, 16.9, 1], [13.1, 21.7, 3], [13.7, 21.1, 1], [16.7, 17.0, 1], [17.9, 14.5, 1], [30.0, 14.0, 2]], "BEB_cross_section_Å²": {"8 eV": 0.173, "10 eV": 0.623, "12 eV": 1.06, "15 eV": 2.13, "20 eV": 3.89, "30 eV": 5.93, "50 eV": 7.13, "70 eV": 7.08, "100 eV": 6.52, "200 eV": 4.78, "500 eV": 2.64, "1000 eV": 1.56}, "its_peak": {"eV": 57, "Å²": 7.18}, "BEB_rate_coefficient_for_Maxwellian_electrons_m³_per_s": {"kT = 2 eV": {"value": 6.8e-16, "with_the_methods'_highest_and_lowest_ionisation_energies": [5.5e-16, 6.8e-16]}, "kT = 3 eV": {"value": 3.5e-15, "with_the_methods'_highest_and_lowest_ionisation_energies": [3.1e-15, 3.5e-15]}, "kT = 5 eV": {"value": 1.6e-14, "with_the_methods'_highest_and_lowest_ionisation_energies": [1.5e-14, 1.6e-14]}, "kT = 10 eV": {"value": 6.5e-14, "with_the_methods'_highest_and_lowest_ionisation_energies": [6.2e-14, 6.5e-14]}}, "on_G₀W₀'s_levels": {"G₀W₀_levels_[binding_eV,kinetic_eV,electrons,make-up]": [[7.5, 14.2, 1, "86% Si 3p"], [11.3, 15.5, 1, "47% Si 3s, 30% Cl 3p"], [12.0, 17.2, 1, "39% Cl 3p, 38% Si 3s"], [12.5, 21.7, 2, "92% Cl 3p"], [12.8, 21.5, 2, "90% Cl 3p"], [16.0, 15.9, 1, "52% Cl 3p, 39% Si 3s"], [16.5, 14.4, 1, "49% Si 3s, 43% Cl 3p"], [25.6, 14.0, 2, "84% Cl 3s"]], "BEB_cross_section_Å²": {"8 eV": 0.0912, "10 eV": 0.502, "12 eV": 0.902, "15 eV": 2.1, "20 eV": 3.98, "30 eV": 6.16, "50 eV": 7.44, "70 eV": 7.38, "100 eV": 6.79, "200 eV": 4.97, "500 eV": 2.74, "1000 eV": 1.62}, "its_peak": {"eV": 57, "Å²": 7.49}, "BEB_rate_coefficient_for_Maxwellian_electrons_m³_per_s": {"kT = 2 eV": 5.8e-16, "kT = 3 eV": 3.2e-15, "kT = 5 eV": 1.6e-14, "kT = 10 eV": 6.6e-14}, "agreement": "Its first level, at 7.55 eV, is 4% above ωB97M-V's vertical ionisation energy without its spin–orbit shift. Its peak is 4% above that on Hartree–Fock's levels, and its rate at kT = 3 eV is 8% below theirs."}, "in_ωB97M-V": {"dipole_moment_D": 0.89, "mean_polarisability_Å³": 7.32}, "atoms_in_ωB97X-D3(BJ)_Å": "Si 0.000 0.000 0.000; Cl -0.279 0.961 1.803", "run_times": ["ωB97X-D3(BJ) relaxations of a neutral species, with its vibrations, and its single points in four functionals and with spin–orbit coupling, and its ions at that structure, its Hartree–Fock orbitals and its dipole in small fields, in PySCF (2 atoms): 90 s on 4 vCPUs (AMD EPYC).", "ωB97X-D3(BJ) single points of a neutral and its cation, with the neutral's Hartree–Fock orbitals and G0W0 levels, in PySCF (2 atoms): 13 s on 4 vCPUs (AMD EPYC)."]}